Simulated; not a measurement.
{"property": "core-level binding energies and their shifts (XPS)", "surface": "bare β-Si₃N₄(0001)", "species": "H2O2 (hydrogen peroxide), after a reaction on the surface. It is split into 2 × OH (bonded to the surface's Si). Within the adsorbate 1 O–O bond opened.", "structure_from": "r²SCAN+rVV10 in our DFT code relaxed it, after a search with a learned potential. That search was for the whole adsorbate and met this product on the way, so other products may lie lower, and the barrier to it wasn't calculated. In that functional it lies at -6.72 eV from the clean slab and the free adsorbate.", "series": ["Core levels of the products of the adsorption of oxidants on bare β-Si₃N₄(0001), changing the oxidant", "Core levels of the products of the adsorption of H2O2 on β-Si₃N₄(0001), changing how the surface is ended"], "slab": "The slab was cut from the bulk crystal, with five atomic planes. Its lowest layers are held at the bulk's places, and their cut bonds are capped with H. Its top was annealed with the learned potential PET-MAD-S 1.6, and r²SCAN+rVV10 then chose among several forms. Here its cell has 45 Si, 60 N, 20 H and 2 O in all, on 1.50 nm², which makes 0.67 of the added species per nm². This is the cleaved face, whose threefold Si and twofold N atoms have states in the gap. The crystal's own narrow channels run straight through the slab, to its held back. The clean face is metastable, as a rearranged form of a slab of 123 atoms lies about 1.5 eV lower in r²SCAN+rVV10.", "definition": "A binding energy is the energy that takes one electron out of that atom's core shell, with the other electrons relaxed and the nuclei held, as in the main line of an X-ray photoelectron spectrum (XPS). It counts from the clean face's vacuum level, with the substrate's own lines held where they are on the clean face, as spectra are aligned in practice. A measured spectrum counts from the sample's Fermi level, and so lies several eV lower, so it's the distances between the lines here, the substrate's included, that compare with one. A shift is this line less the other, so that a positive one is a higher binding energy. Its initial-state part is the change in the depth of the shell's Kohn–Sham level without a hole, and its final-state part is the rest, which is negative where the hole is better screened. Satellites, multiplets and vibrations are left out.", "method": "Plane-wave PAW DFT in VASP 6.6.1, in r²SCAN, HSE06 and PBEsol, all on that one structure, with a cutoff of 450 eV, real-space projectors, Gaussian smearing of 0.05 eV, the Γ point, and the Coulomb kernel cut off across the vacuum. The PAW files are Si_GW, N_GW, H and O. Each energy is the difference of two self-consistent total energies, with and without the hole (ΔSCF). The hole is spherical and has no spin, and the rest of the core is frozen. The runs are spin-polarised, with the total moment held at 0 μB. The electron leaves the slab. Our own classical correction turns the thin slab, with a hole in every cell, into a thick solid with one hole. It treats the hole as a charge in a layered dielectric (after Komsa and Pasquarello, Phys. Rev. Lett. 110, 095505, 2013), whose permittivity is the slab's own answer to a field in r²SCAN. With a hole the bands' fillings are held, with few or no empty bands, so VASP's warnings of too few bands and of their order are expected. The energy is minimised until a step gains under 3 meV, or for at most 21 steps (twice, if those still gain over 30), in PBEsol from the ground state's orbitals, and then in each other functional from the last one's. That aims at the state which grows out of the ground state, though where the hole pulls an empty level down, electrons can drift into it. Charges are Bader's, from critic2, and count the hole's own. They're only a rough guide to a shift, since a hole makes its atom's basin swell, and the border between two atoms of one element moves easily. So a species' gain of Bader electrons overstates what the hole draws from the slab, most of all where its atom is bonded to the surface. A bond here is a distance within about 0.4 Å of the sum of two covalent radii.", "scale": "The calculation gives only differences, so each functional is made to match one measured line of each element, which no shift depends on: O 1s at 539.9 eV in H2O gas (as given by Ozaki et al., 2016); Si 2p3/2 at 107.1 eV in SiH4 gas (our estimate from the 107.3 eV that Ozaki et al., 2016 give for Si 2p, which we take for the doublet's centre); N 1s at 405.52 eV in NH3 gas (as given by Jana and Herbert, 2023).", "known_errors": "Our lab check was on OH, water and small molecules on oxides, half of them on TiO₂. r²SCAN missed 14 measured shifts between two lines of one element in one sample by 0.30 eV on average, or 11% of their mean size (HSE06 by 0.31 eV and PBEsol by 0.29 eV), and by 1.1 at most, and had the right sign in 14 of the 14 of 0.2 eV or more. It missed 4 distances between lines of unlike elements by 0.34 eV on average, or 0.16% (HSE06 by 0.26 eV and PBEsol by 0.53 eV), and by 0.5 at most. That met our own marks. It had no case like this one, with such a species on this sort of substrate, so these values' errors may be larger. On the molecules by which we chose the PAW files, r²SCAN's shifts differed on average from those of all-electron PySCF, whose whole core relaxes, by 0.03 eV for O (2%; 8 molecules; 0.05 eV in the final-state part alone), 0.18 eV for Si (7%; 6 molecules; 0.11 eV in the final-state part alone) and 0.04 eV for N (1%; 8 molecules; 0.02 eV in the final-state part alone). In tests on a few insulators and semiconductors, a line moved by 0.03 eV on average and 0.16 at most with the holes twice as far apart, at the same coverage (21 holes, in PBEsol); by 0.03 eV on average and 0.10 at most with a thicker slab (9 holes, in PBEsol); by 0.01 eV on average and 0.08 at most with a finer k-mesh (15 holes, in PBEsol); by 0.03 eV on average and 0.13 at most with a cutoff of 600 eV and exact projectors (9 holes, in r²SCAN). Between our thin slabs of one compound, the distance of the substrate's own lines from each other varies by up to about 0.4 eV (0.7 in SrTiO₃). No shift of a surface species from a free molecule was checked against measurements, and such a one also has the error of the face's vacuum level. The lines are for this coverage, and include the field of the species in the other cells. In three PBEsol tests outside metals, a quarter of the coverage moved a line by 0.14 to 0.37 eV, or 14 to 27% of the species' change to the vacuum level. A line also depends on its structure: bonds 0.02 Å shorter moved one molecule's Hf 4f by 0.22 eV.", "substrate": {"about": "Its own lines are of a hole on one atom near the clean slab's middle, which is only 3 Å under its outermost atoms, moved by their initial-state shifts to the mean of that element's atoms there.", "binding_energy_eV": {"Si 2p3/2": {"r²SCAN": 106.81, "HSE06": 106.81, "PBEsol": 106.73}, "N 1s": {"r²SCAN": 402.64, "HSE06": 402.66, "PBEsol": 402.81}}, "standard_deviation_of_those_atoms'_levels_in_r²SCAN_eV": {"Si": 0.15, "N": 0.25}, "electronic_permittivity_in_the_slab's_middle_in_r²SCAN": 4.6, "change_of_the_vacuum_level_from_the_clean_face's_in_r²SCAN_eV": 0.4}, "lines": [{"line": "O 1s", "atom": "O1", "which_is": "O in OH, bonded to H, and to Si of the surface", "atoms_like_it_with_itself": 2, "bond_lengths_ang": {"H": [0.98], "surface Si": [1.6]}, "hydrogen_bonds": ["donated to N, 1.90 Å from the H"], "height_over_the_clean_face's_outermost_heavy_atom_ang": 1.1, "binding_energy_eV": {"r²SCAN": 536.53, "HSE06": 536.83, "PBEsol": 536.25}, "shifts": [{"from": "free H2O2's O bonded to H and O", "eV": {"r²SCAN": -4.35, "HSE06": -4.06, "PBEsol": -4.72}, "initial-state_part_in_r²SCAN_eV": -1.8, "final-state_part_in_r²SCAN_eV": -2.55}], "in_r²SCAN": {"bader_charge_without_and_with_the_hole_e": [-1.5, -0.89], "species'_gain_of_bader_electrons_with_the_hole": 0.27, "correction_for_the_hole's_images_already_included_eV": 1.86}}, {"line": "Si 2p3/2", "atom": "Si2", "which_is": "surface Si bonded to 3 N, and to O of the species", "atoms_like_it_with_itself": 2, "bond_lengths_ang": {"N": [1.71, 1.76, 1.79], "species O": [1.6]}, "height_over_the_clean_face's_outermost_heavy_atom_ang": -0.2, "doubt": "In r²SCAN and HSE06 the moments change much with the hole, so that value may include a change of magnetic state.", "binding_energy_eV": {"HSE06": 106.83, "PBEsol": 106.22}, "shifts": [{"from": "the substrate's own line", "eV": {"HSE06": 0.01, "PBEsol": -0.51}, "initial-state_part_in_r²SCAN_eV": -0.08, "final-state_part_in_r²SCAN_eV": -0.26}], "in_r²SCAN": {"bader_charge_without_and_with_the_hole_e": [3.11, 3.12], "range_of_the_like_atoms'_initial-state_shifts_from_this_one_eV": [0.0, 0.1], "correction_for_the_hole's_images_already_included_eV": 1.76}}], "agreement_of_the_functionals": {"shifts_whose_sign_they_agree_on": 1, "shifts_whose_sign_they_disagree_on": 0, "other_shifts_within_0.1_eV_of_zero_in_one_or_more": 1, "their_mean_span": "0.59 eV, or 25% of the shifts' mean size"}, "clean_face's_top_atoms'_binding_energies_in_r²SCAN_eV": ["Si bonded to 3 N, 0.5 Å deep: 107.24", "Si bonded to 4 N, 1.6 Å deep: 106.64"], "structure": {"about": "In Å, with z along the outward normal. The atoms with lines are numbered, and the rest of the species and the slab's nearest atoms follow.", "cell_ang": [[13.158, 0.0, 0.0], [-6.579, 11.395, 0.0], [0.0, 0.0, 19.0]], "atoms": ["O1 0.00 0.00 0.00", "Si2 -0.78 -3.69 -1.30", "O -1.72 -3.62 0.00", "H -2.64 -3.32 -0.17", "H 0.21 -0.94 -0.17", "Si -0.46 0.84 -1.28", "N 0.28 -2.36 -1.42", "N -1.70 -3.72 -2.80", "N 0.27 -5.13 -1.14", "N -3.94 -2.72 -1.37", "Si -3.43 -3.54 -2.76", "N 0.24 2.48 -1.14", "Si 0.76 -1.52 -2.82", "N -2.16 1.01 -1.42", "N 0.01 0.06 -2.80", "Si -0.60 -6.54 -1.58", "Si -0.79 -3.71 -4.27", "Si 1.91 -5.15 -1.61", "Si -4.67 -1.31 -1.59", "N -2.18 -6.56 -1.36", "N 2.72 1.10 -1.36", "N 0.24 -5.12 -4.27", "N 0.24 -2.31 -4.30", "N 2.46 -1.32 -2.80", "Si 1.90 2.46 -1.59", "N -4.13 -5.12 -2.80", "N 2.36 -4.07 -2.84"]}, "run_times": ["the ground state of a slab in VASP, in PBEsol and then r²SCAN and then HSE06, with its answer to a field (127 atoms): 1,597 s on 16 vCPUs (Intel Xeon).", "a core hole of a slab in VASP, in PBEsol and then r²SCAN and then HSE06, 2 runs (127 atoms): 2,935 to 3,321 s each on 16 vCPUs (AMD EPYC)."]}